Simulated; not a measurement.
{"formula": "Sc3ZrIr4", "space_group": "R-3m", "property": "Mössbauer parameters", "of": {"nucleus": "193Ir"}, "method": {"name": "r²SCAN", "program": "dft", "known_error": "These runs use the DFT code's usual PAW data, as the ground state did."}, "notes": ["The hyperfine field rests on the calculated magnetic order, leaves out its orbital and dipolar parts, which can be as large, and isn't given as a value. It has hardly been tested at this nucleus, and may be several times off.", "Spin–orbit coupling is left out, which can move the gradients at and beside Ir. In our tests it moved some heavy elements' by next to nothing, and Bi's in Bi₂Se₃ by over half.", "The gradients are those of the magnetic state, whose order, uneven filling of the orbitals or slight distortion can give a site a gradient or an asymmetry that the structure's symmetry forbids."], "caution": "The crystal's structure or ground state is in some doubt; see the notes after the results.", "structure": {"cell": {"a": 4.583, "c": 22.445}, "sites": [["Sc", "3a", 0, 0, 0], ["Sc", "6c", 0, 0, 0.252], ["Zr", "3b", 0, 0, 0.5], ["Ir", "6c", 0, 0, 0.1259], ["Ir", "6c", 0, 0, 0.3759]], "relaxed_in": "r²SCAN", "starting_structure": "a calculated one from the Alexandria database"}, "values": {"sites": {"Ir1": {"isomer_shift_mm_per_s": 1.27, "quadrupole_splitting_mm_per_s": -0.16, "Vzz_1e21_V_per_m2": -1.02, "asymmetry": 0, "Vzz_axis": "along c (towards a neighbouring Sc)", "contact_hyperfine_field_T": null}, "Ir2": {"isomer_shift_mm_per_s": 1.31, "quadrupole_splitting_mm_per_s": 0.21, "Vzz_1e21_V_per_m2": 1.35, "asymmetry": 0, "Vzz_axis": "along c (along its bonds to Sc and Zr)", "contact_hyperfine_field_T": null}}, "mean_isomer_shift_mm_per_s": 1.29}, "ground_state": {"method": "r²SCAN", "program": "dft", "energy_above_hull_meV_per_atom": 27, "magnetic_order": "ferromagnetic", "kind_of_order_is_decided_in_this_method": false}, "notes_on_the_results": {"notes": ["The parameters are for atoms at rest. Velocities are for the γ ray of 73 keV. The splitting has the sign of eQVzz, for the ground level's tabulated quadrupole moment Q of +751 mb (Stone, IAEA, INDC(NDS)-0833, 2021). A site's number counts its element's sites in the structure's order.", "At Ir1 the calculation gives a contact hyperfine field of +83.2 T, counted as positive along the crystal's net spin moment.", "At Ir2 the calculation gives a contact hyperfine field of +88.2 T, counted as positive along the crystal's net spin moment.", "By Löwdin's projections in the DFT code, Ir1's d orbitals hold 8.08 electrons, and dxy + dx²−y² − (dxz + dyz)/2 − dz² is −0.03, with z along the axis of Vzz; Ir2's d orbitals hold 8.11 electrons, and dxy + dx²−y² − (dxz + dyz)/2 − dz² is +0.03, with z along the axis of Vzz. These counts move charge from anions to cations, so they compare only between sites with like neighbours, and to about 0.03 electron. A positive imbalance makes Vzz more positive, but uneven p orbitals, which aren't counted, often outweigh it.", "The isomer shift is against Ir metal, from the density at the nucleus by a straight line that is fitted to the measured shifts of 7 sites. So few sites make the known error itself unsure, and five of them are complex ions, which we calculated in salts of our own choice.", "The remaining notes are on the crystal's structure and ground state.", "The magnetic order is undecided, since the lowest states are too close to rank with confidence. DFT often gives a metal weak moments that the real one lacks, so this one's may not be real."]}, "run_times": {"this_property": ["r²SCAN single point with electric field gradients (8 atoms, 2,916 k-points, spin-polarised): 48 s on 16 vCPUs (Intel Xeon).", "r²SCAN single point with electric field gradients on a coarser k-mesh as a check (8 atoms, 1,372 k-points, spin-polarised): 77 s on 4 vCPUs (Intel Xeon).", "r²SCAN single point (8 atoms, 864 k-points, spin-polarised): 26 s on 16 vCPUs (AMD EPYC).", "Together these used 25 vCPU-minutes."]}}